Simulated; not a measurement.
{"formula": "Mn2GaC", "space_group": "R3m", "property": "electric field gradients and quadrupole couplings", "method": {"name": "r²SCAN", "program": "dft", "known_error": "In our tests on 74 crystals, none a known magnet or with a U, 83 quadrupole couplings lay typically 10% from the measured ones, but small ones can be far off, and in four salts with nearly degenerate d orbitals Fe's Mössbauer splittings were mostly 1.6 to 3 times too large."}, "notes": ["The gradients are for atoms at rest. Vzz is the tensor's principal value of largest size. A coupling is the size of eQVzz/h, for the isotope's tabulated quadrupole moment Q (Stone, IAEA, INDC(NDS)-0833, 2021). A site's number counts its element's sites in the structure's order.", "The gradients are those of the magnetic state, whose order, uneven filling of the orbitals or slight distortion can give a site a gradient or an asymmetry that the structure's symmetry forbids. Where it makes a site's atoms differ, the largest is given. An NQR line leaves out the hyperfine field of that order, which would split it.", "The remaining notes are on the crystal's structure and ground state.", "r²SCAN can give a metal moments that are too large, or that the real one lacks, and can choose the wrong order."], "caution": "Some of these results are doubtful; see the notes after them.", "values": {"sites": {"Mn1": {"Vzz_1e21_V_per_m2": -0.68, "asymmetry": 0.0, "isotope": "55Mn", "quadrupole_coupling_size_MHz": 5.44, "highest_NQR_line_MHz": 1.63}, "Mn2": {"Vzz_1e21_V_per_m2": -0.71, "asymmetry": 0.0, "isotope": "55Mn", "quadrupole_coupling_size_MHz": 5.7, "highest_NQR_line_MHz": 1.71}, "Ga": {"Vzz_1e21_V_per_m2": -9.0, "asymmetry": 0.0, "Vzz_axis": "along c", "isotope": "69Ga", "quadrupole_coupling_size_MHz": 37.2, "highest_NQR_line_MHz": 18.6}, "C": {"Vzz_1e21_V_per_m2": 0.52, "asymmetry": 0.0}}}, "structure": {"cell": {"a": 2.874, "c": 18.967}, "sites": [["Mn", "3a", 0, 0, 0], ["Mn", "3a", 0, 0, 0.2193], ["Ga", "3a", 0, 0, 0.4427], ["C", "3a", 0, 0, 0.6103]], "relaxed_in": "r²SCAN", "starting_structure": "a calculated one from the Alexandria database"}, "ground_state": {"method": "r²SCAN", "program": "dft", "energy_above_hull_meV_per_atom": 36, "magnetic_order": "antiferromagnetic"}, "notes_on_the_results": {"notes": ["By Löwdin's projections, Ga's p orbital along the axis of Vzz holds 0.99 electrons, and the two across it 0.71 each on average. These counts move charge from anions to cations, so they compare only between sites with like neighbours, and to about 0.03 electron. In our tests such counts followed large changes of a gradient, but not always those of about 10%.", "At Mn1, Mn2 and C, a coarser mesh of k-points may change the gradient by up to a quarter, or by 0.04 × 10²¹ V/m² where it is small.", "The remaining notes are on the crystal's structure and ground state.", "The crystal lies 36 meV per atom above another structure of this formula, one built by analogy with a form of Cr₂GaC, in space group P6_3/mmc."]}, "run_times": {"this_property": ["r²SCAN single point with electric field gradients, 2 runs (8 atoms, spin-polarised): 41 s (1,936 k-points) and 43 s (5,488 k-points) on 16 vCPUs (AMD EPYC).", "r²SCAN single point (8 atoms, 2,888 k-points, spin-polarised): 86 s on 16 vCPUs (AMD EPYC).", "Together these used 45 vCPU-minutes."]}}